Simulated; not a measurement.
{"formula": "Pt2RhSi", "space_group": "Fmmm", "property": "electric field gradients and quadrupole couplings", "method": {"name": "r²SCAN", "program": "dft", "known_error": "These runs use's own PAW data, which differ from the ground state's."}, "notes": ["The gradients are for atoms at rest. Vzz is the tensor's principal value of largest size. A site's number counts its element's sites in the structure's order.", "Spin–orbit coupling is left out, which can move the gradients at and beside Pt. In our tests it moved some heavy elements' by next to nothing, and Bi's in Bi₂Se₃ by over half."], "caution": "Some of these results are doubtful; see the notes after them.", "structure": {"cell": {"a": 7.578, "b": 7.693, "c": 7.791}, "sites": [["Pt", "8f", 0.25, 0.25, 0.25], ["Pt", "8h", 0, 0.1841, 0], ["Rh", "8g", 0.3188, 0, 0], ["Si", "8i", 0, 0, 0.2523]], "relaxed_in": "r²SCAN", "starting_structure": "a calculated one from the Open Quantum Materials Database"}, "values": {"sites": {"Pt1": {"Vzz_1e21_V_per_m2": -14.4, "asymmetry": 0.0, "Vzz_axis": "along c"}, "Pt2": {"Vzz_1e21_V_per_m2": -11.8, "asymmetry": 0.68, "Vzz_axis": "along a"}, "Rh": {"Vzz_1e21_V_per_m2": -3.4, "asymmetry": 0.05}, "Si": {"Vzz_1e21_V_per_m2": -3.75, "asymmetry": 0.35}}}, "ground_state": {"method": "r²SCAN", "program": "dft", "energy_above_hull_meV_per_atom": 101, "magnetic_order": "none"}, "notes_on_the_results": {"notes": ["By Löwdin's projections in the DFT code, Pt1's d orbitals hold 8.97 electrons, and dxy + dx²−y² − (dxz + dyz)/2 − dz² is −0.02, with z along the axis of Vzz; Pt2's d orbitals hold 8.95 electrons, and dxy + dx²−y² − (dxz + dyz)/2 − dz² is −0.09, with z along the axis of Vzz. These counts move charge from anions to cations, so they compare only between sites with like neighbours, and to about 0.03 electron. A positive imbalance makes Vzz more positive, but uneven p orbitals, which aren't counted, often outweigh it.", "The gradient at Pt1 and Pt2 is what is left of large parts that cancel.", "At Rh and Si, a coarser mesh of k-points may change the gradient by up to a quarter, or by 0.04 × 10²¹ V/m² where it is small.", "We haven't compared a gradient at Pt1 and Pt2 with measurement, so the known error doesn't cover it."]}, "run_times": {"this_property": ["r²SCAN single point with electric field gradients (8 atoms, 15×15×15 k-mesh): 3.2 min on 4 vCPUs (Intel Xeon).", "r²SCAN single point with electric field gradients on a coarser k-mesh as a check (8 atoms, 12×12×12 k-mesh): 37 s on 4 vCPUs (Intel Xeon).", "r²SCAN single point (8 atoms, 9×9×9 k-mesh): 23 s on 4 vCPUs (Intel Xeon).", "Together these used 17 vCPU-minutes."]}}